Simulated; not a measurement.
{"molecule": "Ge(OEt)", "what": "The cross section and rate for the ionisation of ethoxogermanium by electrons, with its polarisability, in the gas", "formula": "C2H5GeO", "ligands": {"OEt": "ethoxo"}, "about": "Each species is calculated as one molecule in vacuum, in its lowest form found. Molecules are chosen to fill series, and some have never been made.", "series": ["The ions of M(OEt), in the gas", "The ions of GeX, in the gas", "The ions of GeClₙ(OEt), in the gas", "The ions of Ge(OEt)ₙ, in the gas"], "method": {"structure": "The lowest form found of the neutral, a doublet, from starts that the learned potential OrbMol-v2 proposed. It was relaxed in ωB97X-D3(BJ), in PySCF.", "cross_section": "The binary-encounter-Bethe (BEB) model of Kim and Rudd (Phys. Rev. A 50, 3954), a formula with no fitted constant, on the binding and kinetic energies of Hartree–Fock orbitals from PySCF 2.15.1. Those are in def2-TZVP. The level with the largest share (96%) of the orbital that ωB97X-D3(BJ)'s ion lacks is moved to ωB97M-V's vertical ionisation energy, as is any that lies above that, and the others keep Hartree–Fock's energies, which are often too deep. The rates depend strongly on those levels, so they're rougher than the peak. It's the total over all the ions that a collision gives, but leaves out excitation followed by autoionisation. Orbitals of like energies are listed together. Atoms beyond Ne have that basis uncontracted, and SBKJC core potentials, after Huo and Kim (Chem. Phys. Lett. 319, 576). Ionisation from those cores is left out.", "on_G₀W₀'s_levels": "The same sum, on ωB97X-D3(BJ)'s orbitals in that basis, with their binding energies from PySCF's G₀W₀ (density-fitted, by analytic continuation), and with no level moved. Each estimates a band of the photoelectron spectrum, without spin–orbit coupling, though beyond about 20 eV a real band often breaks up into satellites. Levels that DFT puts deeper than 40 eV only keep DFT's energies, and are marked so. A level's make-up is Löwdin's, in the free atoms' orbitals. Each spin has levels of its own, which only roughly stand for the ion's multiplets.", "dipole_and_polarisability": "ωB97M-V without its VV10 term, in PySCF, with all electrons in x2c-TZVPPall and diffuse functions. The polarisability is the electronic part alone, from the dipole in small static fields."}, "checks_against_measurements": ["On 13 measured peak cross sections of main-group molecules (etchants, CO2 and halides of Si, Ga, Ge and Sn), BEB on Hartree–Fock's levels is off by a mean of 1.54 Å² (20.6%), and it misses the limits that were set beforehand (20% in values, 50% in their differences, and 85% of those with the right sign). Its mean signed error is -9.8%, and its largest is 3.71 Å². Its differences between related molecules are 38% off, and 10 of the 11 that are clearly not zero have the right sign. On those 13, BEB on G₀W₀'s levels is off by 22.7%, and misses the limits too. On 7 more (alcohols, oxides of nitrogen and C2H2), which are too few to judge, the two are off by 12.5% and 20.6%, or 16.1% and 19.5% with a rough value for SiMe4.", "The rates, and the cross sections away from the peak, aren't checked.", "On 240 measured photoelectron bands up to 20 eV, of 50 small closed-shell molecules with no metal (matched in order), G₀W₀ is off by a mean of 0.24 eV (1.6%) and at most 1.0 eV, which passes the limit of 3% that was set beforehand. On 58 measured first bands of closed shells, many with heavy atoms, G₀W₀ is off by a mean of 0.15 eV (1.3%) and at most 0.5 eV, which passes the limit of 3% that was set beforehand. Radicals' aren't checked.", "On 16 measured polarisabilities (of hydrides, halides, three metallocenes and OsO4), ωB97M-V is off by a mean of 0.31 Å³ (3.6%), which passes the limit of 6% that was set beforehand, as do its trends. It had no case like this one, so this counts as unchecked."], "vertical_ionisation_energy_eV": {"ωB97M-V": 6.75, "PBE0-D3(BJ)": 6.85, "r²SCAN-D4": 6.91, "B2GP-PLYP-D3(BJ)": 6.74, "CCSD(T)": 6.81}, "Hartree–Fock_orbitals_[binding_eV,kinetic_eV,electrons]": [[7.2, 13.8, 1, "moved to the ionisation energy"], [11.0, 30.7, 1], [11.8, 39.6, 1], [12.0, 50.0, 2], [13.0, 32.9, 1], [13.5, 29.3, 1], [14.3, 33.5, 2], [14.9, 33.1, 1], [15.3, 35.1, 1], [15.8, 37.2, 2], [17.3, 32.2, 2], [18.6, 34.6, 1], [19.1, 31.9, 1], [22.8, 38.2, 2], [27.4, 39.2, 2], [36.1, 68.4, 2], [306.0, 436.0, 4], [559.1, 794.5, 2]], "BEB_cross_section_Å²": {"8 eV": 0.349, "10 eV": 0.866, "12 eV": 1.33, "15 eV": 2.38, "20 eV": 4.56, "30 eV": 7.69, "50 eV": 10.1, "70 eV": 10.5, "100 eV": 10.1, "200 eV": 7.94, "500 eV": 4.62, "1000 eV": 2.79}, "its_peak": {"eV": 70, "Å²": 10.5}, "BEB_rate_coefficient_for_Maxwellian_electrons_m³_per_s": {"kT = 2 eV": {"value": 9.6e-16, "with_the_methods'_highest_and_lowest_ionisation_energies": [8.6e-16, 9.6e-16]}, "kT = 3 eV": {"value": 4.5e-15, "with_the_methods'_highest_and_lowest_ionisation_energies": [4.2e-15, 4.5e-15]}, "kT = 5 eV": {"value": 2e-14, "with_the_methods'_highest_and_lowest_ionisation_energies": [1.9e-14, 2e-14]}, "kT = 10 eV": {"value": 8.3e-14, "with_the_methods'_highest_and_lowest_ionisation_energies": [8.2e-14, 8.3e-14]}}, "on_G₀W₀'s_levels": {"G₀W₀_levels_[binding_eV,kinetic_eV,electrons,make-up]": [[6.9, 14.8, 1, "93% Ge 4p"], [10.6, 42.1, 1, "47% O 2p"], [10.8, 51.8, 2, "62% O 2p"], [10.9, 44.9, 1, "50% O 2p"], [12.5, 30.4, 1, "28% Ge 4s, 26% C 2p"], [12.9, 30.3, 1, "32% C 2p, 25% H 1s"], [13.5, 34.7, 2, "45% C 2p, 34% H 1s"], [14.1, 34.3, 2, "44% C 2p"], [14.6, 34.1, 2, "54% C 2p"], [16.1, 30.8, 2, "54% C 2p, 22% H 1s"], [17.3, 32.3, 2, "32% O 2p, 27% C 2p"], [20.6, 39.2, 2, "31% C 2s, 29% H 1s"], [24.1, 40.5, 2, "51% C 2s, 26% H 1s"], [30.6, 68.3, 2, "64% O 2s"], [280.0, 435.5, 4, "99% C 1s", "DFT's"], [522.9, 793.8, 2, "100% O 1s", "DFT's"]], "BEB_cross_section_Å²": {"8 eV": 0.281, "10 eV": 0.763, "12 eV": 1.35, "15 eV": 2.62, "20 eV": 5.12, "30 eV": 8.57, "50 eV": 11.2, "70 eV": 11.6, "100 eV": 11.1, "200 eV": 8.65, "500 eV": 5.02, "1000 eV": 3.02}, "its_peak": {"eV": 68, "Å²": 11.6}, "BEB_rate_coefficient_for_Maxwellian_electrons_m³_per_s": {"kT = 2 eV": 9e-16, "kT = 3 eV": 4.6e-15, "kT = 5 eV": 2.1e-14, "kT = 10 eV": 9.2e-14}, "agreement": "Its first level, at 6.90 eV, is 2% above ωB97M-V's vertical ionisation energy without its spin–orbit shift. Its peak is 10% above that on Hartree–Fock's levels, and its rate at kT = 3 eV is 1% above theirs."}, "in_ωB97M-V": {"dipole_moment_D": 1.11, "mean_polarisability_Å³": 10.3}, "atoms_in_ωB97X-D3(BJ)_Å": "Ge 0.000 0.000 0.000; C 3.015 1.405 1.767; C 1.874 1.924 0.911; O 0.693 1.163 1.145; H 3.263 0.377 1.490; H 2.734 1.420 2.822; H 3.906 2.025 1.633; H 2.147 1.887 -0.152; H 1.648 2.965 1.164", "run_times": ["ωB97X-D3(BJ) relaxations of a neutral species, with its vibrations, and its single points in four functionals and with spin–orbit coupling, and its ions at that structure, its Hartree–Fock orbitals and its dipole in small fields, in PySCF (9 atoms): 486 s on 4 vCPUs (AMD EPYC).", "ωB97X-D3(BJ) single points of a neutral and its cation, with the neutral's Hartree–Fock orbitals and G0W0 levels, in PySCF (9 atoms): 70 s on 4 vCPUs (Intel Xeon)."]}